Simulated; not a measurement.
{"formula": "Sc2O3", "space_group": "Ia-3", "property": "the gap and the moments in a hybrid functional", "method": {"name": "a hybrid functional, starting from the crystal as relaxed in r²SCAN", "program": "dft", "settings": {"hybrid": "r2SCANh"}, "run_in": "r²SCANh", "as_run": ["The DFT code calculated the crystal as relaxed in r²SCAN, with no atom moved, in r²SCANh, which has 10% exact exchange at every range, with the rest of exchange and correlation from r²SCAN."], "in_general": "Bands and any moments are made self-consistent in the hybrid from the ground state's magnetic order, with atoms held and without spin–orbit coupling. The less a crystal screens, the more exact exchange it needs. In our tests against 125 nonmagnetic solids' measured gaps, HSE06 was mostly nearer where PBE0 gave under 5 eV, which averaged 0.5 too wide. PBE0 was nearer above. Beyond 6.5 eV both fell short. The DFT code gives the levels and the moments, and our own scripts find the band edges among them."}, "notes": ["The DFT code calculated the crystal as relaxed in r²SCAN, with no atom moved, in r²SCANh, which has 10% exact exchange at every range, with the rest of exchange and correlation from r²SCAN."], "structure": {"cell": {"a": 9.836}, "sites": [["Sc", "8a", 0, 0, 0], ["Sc", "24d", 0.2859, 0, 0.25], ["O", "48e", 0.0955, 0.1415, 0.6311]], "relaxed_in": "r²SCAN", "starting_structure": "a measured one from the Crystallography Open Database"}, "values": {"band_gap_by_r²SCANh_in_eV": 5.38}, "notes_on_the_results": {"notes": ["Band gap (r²SCANh): 5.38 eV, direct, at Γ. r²SCAN's own gap is 4.44 eV, and direct."]}, "run_times": {"this_calculation": ["r²SCANh single point with band energies (40 atoms, 3×3×3 k-mesh, bands at 3 k-points): 2.2 min on 16 vCPUs (AMD EPYC)."]}}